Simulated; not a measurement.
{"formula": "C20H16N6O8S2", "space_group": "P-1", "property": "band gap", "method": {"name": "HSE06, without phonons or spin–orbit coupling, but for the values that name the coupling", "program": "dft", "known_error": ""}, "notes": ["Coordinates of k are in the reciprocal axes of the conventional cell."], "values": {"band_gap_eV": 2.25, "gap_type": "direct", "valence_top_at": "Γ", "conduction_bottom_at": "Γ", "least_direct_gap_eV": 2.25, "band_gap_with_spin_orbit_eV": 2.25}, "structure": {"cell": {"a": 6.44, "b": 7.251, "c": 12.274, "alpha": 74.91, "beta": 89.64, "gamma": 67.19}, "sites": [["C", "2i", 0.0011, 0.2223, 0.1979], ["C", "2i", 0.0374, 0.7287, 0.6077], ["C", "2i", 0.1184, 0.777, 0.6964], ["C", "2i", 0.1457, 0.7322, 0.5098], ["C", "2i", 0.3104, 0.8223, 0.6862], ["C", "2i", 0.3106, 0.239, 0.9238], ["C", "2i", 0.3411, 0.771, 0.4994], ["C", "2i", 0.4224, 0.8157, 0.5893], ["C", "2i", 0.413, 0.603, 0.1266], ["C", "2i", 0.4845, 0.437, 0.9666], ["H", "2i", 0.0833, 0.1425, 1.0079], ["H", "2i", 0.1064, 0.3133, 0.3833], ["H", "2i", 0.1597, 0.0556, 0.886], ["H", "2i", 0.2505, 0.3353, 0.0714], ["H", "2i", 0.2897, 0.5499, 0.1678], ["H", "2i", 0.374, 0.8603, 0.7552], ["H", "2i", 0.4237, 0.7696, 0.4224], ["H", "2i", 0.4286, 0.1496, 0.4173], ["O", "2i", 0.0535, 0.8549, 0.8721], ["O", "2i", 0.1448, 0.2987, 0.5823], ["O", "2i", 0.147, 0.3004, 0.1872], ["O", "2i", 0.154, 0.6808, 0.3316], ["N", "2i", 0.0459, 0.7012, 0.4136], ["N", "2i", 0.1744, 0.1405, 0.9376], ["N", "2i", 0.3315, 0.3449, 0.9948], ["S", "2i", 0.4873, 0.2476, 0.8173]], "relaxed_in": "r²SCAN+rVV10", "starting_structure": "a measured one from the Crystallography Open Database"}, "ground_state": {"method": "r²SCAN+rVV10", "program": "dft", "energy_above_hull_meV_per_atom": 316, "band_gap_eV": 1.46, "magnetic_order": "none"}, "notes_on_the_results": {"notes": ["The valence bands are as high at the zone-boundary point k = (0, 0, 0.5), to within 0.01 eV.", "The conduction bands are as low at a point near k = (−0.15, 0.15, 0.17), to within 0.01 eV.", "Spin–orbit coupling doesn't change the gap in r²SCAN on this structure, and so is taken not to change HSE06's.", "The remaining notes are on the crystal's structure and ground state.", "Its volume ends 7% smaller than in the measured structure from which it began. The calculation leaves out thermal and zero-point expansion."]}, "run_times": {"this_property": ["HSE06 single point with band energies (52 atoms, 30 k-points, bands at 7 k-points): 37 s on 32 vCPUs (AMD EPYC).", "r²SCAN single point, 2 runs (52 atoms): 7 s (18 k-points) and 16 s (90 k-points) on 16 vCPUs (AMD EPYC).", "r²SCAN single point with band energies, 2 runs (52 atoms, 18 k-points): 10 s (bands at 30 k-points) and 23 s (bands at 88 k-points) on 16 vCPUs.", "r²SCAN+SOC single point with band energies (52 atoms, 18 k-points, with a search for the band edges over many further k-points): 22 s on 16 vCPUs (AMD EPYC).", "Together these used 41 vCPU-minutes.", "Of these, the runs added for a study of the band edges with spin–orbit coupling (methods run: r²SCAN, r²SCAN+SOC) used 21 vCPU-minutes.", "A calculation may also rest on runs that weren't added for it."]}}